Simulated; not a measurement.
{"material": "amorphous Ga₀.₇Ti₀.₃O₁.₆₅ on Ge", "family": "amorphous insulators on silicon, germanium and other cubic channels", "design": {"channel": "Ge", "host": "Ga", "guest": "Ti", "share": 0.3, "nitrogen": 0}, "what": "one periodic stack of amorphous Ga₀.₇Ti₀.₃O₁.₆₅ and Ge(001), with two interfaces", "formula": "Ga38Ti16Ge88O105", "method": "A stack is periodic, with two abrupt interfaces on Ge(001), and has no native oxide, interlayer, hydrogen or fixed charge. The insulator has just enough extra anions to take the electrons of the faces' cut bonds. The insulator was melted and quenched between the faces by the learned potential PET-MAD, with every mass set to 25 u, under restraints that keep the channel whole, its back bonds free of anions, the anions apart and the film unpolarised. Then r²SCAN relaxed it for up to about eight steps at one k-point, with the channel's inner planes held, and lined up the two sides by the potentials at their atoms. The insulator's edges are medians over 6 cells of the glass alone, which PET-MAD quenched and r²SCAN relaxed. They are from PBE0 with 1/ε∞ of exact exchange, in one snapshot of PET-MAD's zero-point and 300 K vibrations. The channel's edges are HSE06's at r²SCAN's lattice, with the valence edge raised as spin–orbit coupling raises r²SCAN's. The code is our DFT code, but for the channel's lattice and spin–orbit shift and the glass's ε∞, which are VASP's.", "check_against_measurements": {"summary": "This method failed its check, against internal photoemission from one group on 12 channels and photoemission from seven groups on silicon. Between channels, a change in the insulator's conduction edge over the channel's valence edge was 0.68 eV off (root mean square), where 0.5 was allowed and predicting no change gives 0.70. A change of insulator was 0.69 eV off for electrons, against 0.64, and 0.87 for holes, against 0.92. Without silica, both were about twice as far off as predicting no change. Against internal photoemission, the conduction edges of insulators other than silica lay 0.5 eV too low on silicon, on average, and 0.5 eV too high on germanium. Barriers for holes were 0.7 eV too high on average, and Al₂O₃'s and HfO₂'s on silicon 0.9 to 2.3 eV too high. Nine of the alloy channels weren't compared, SiGe among them. The channel's gap, which the barrier for electrons subtracts, is unchecked, as are the density, the permittivity and the bonds.", "properties": {}}, "caveats": ["The potential feels no long-range field, and it sets where the ions near the interface end up, and so the interface's dipole. Melting eight pairs again in r²SCAN moved their mean barriers by up to 0.7 eV, and the standard errors leave that out.", "A stack has a gap if r²SCAN gives it over 0.3 eV at its one k-point. The others are averaged in, and the mean is unsound if they are the majority.", "By our own rule, a cell is partly crystallised if its cations' strongest Bragg peak is over half a perfect crystal's. Glassy ones have 0.15 to 0.4 of it, and some lie between.", "The hybrid's gaps of these glasses can miss those of real films by about 2 eV either way. Silica's is 9.9 eV against a measured 8.9 (Afanas'ev and Stesmans, 2000)."], "this_stack": {"electron_barrier_ev": 0.749, "hole_barrier_ev": 3.856, "r2scan_gap_at_one_k_point_ev": 0.502}, "mean_of_all_stacks": {"electron_barrier_ev": 1.002, "hole_barrier_ev": 3.605, "percent_with_a_gap": 100.0}, "partly_crystallised": false, "strongest_bragg_peak_of_the_cations": 0.321, "mean_atom_of_the_channel_faces": {"bonds_to_insulator_anions": 2.188, "bonds_to_insulator_cations": 0.0, "bonds_along_the_face": 0.0, "share_with_under_four_bonds": 0.0}, "largest_force_left_ev_angstrom": 0.062, "quench_ps": 14.7, "structure_from_learned_potential": {"lattice_angstrom": [[11.361, 0.0, 0.0], [0.0, 11.361, 0.0], [0.0, 0.0, 32.206]], "sites_fractional": [["Ge", 0.9727, 0.9719, 0.4635], ["Ge", 0.2785, 0.2789, 0.4339], ["Ge", 0.0248, 0.5142, 0.4399], ["Ge", 0.2291, 0.7339, 0.4478], ["Ge", 0.5299, 0.028, 0.4447], ["Ge", 0.7453, 0.2276, 0.4434], ["Ge", 0.4886, 0.4723, 0.4425], ["Ge", 0.7524, 0.7817, 0.4463], ["Ge", 0.129, 0.3803, 0.3926], ["Ge", 0.3873, 0.1284, 0.3971], ["Ge", 0.117, 0.885, 0.4053], ["Ge", 0.3801, 0.629, 0.4022], ["Ge", 0.6314, 0.3679, 0.3984], ["Ge", 0.8894, 0.1134, 0.4015], ["Ge", 0.6241, 0.8827, 0.397], ["Ge", 0.8733, 0.6338, 0.4032], ["Ge", 0.9992, 0.2476, 0.3542], ["Ge", 0.2501, 0.0006, 0.3569], ["Ge", 0.0005, 0.7549, 0.3564], ["Ge", 0.2566, 0.5093, 0.3531], ["Ge", 0.5061, 0.2517, 0.352], ["Ge", 0.7554, 0.0044, 0.3541], ["Ge", 0.5002, 0.7517, 0.3551], ["Ge", 0.7527, 0.5039, 0.3564], ["Ge", 0.125, 0.125, 0.3087], ["Ge", 0.375, 0.375, 0.3087], ["Ge", 0.125, 0.625, 0.3087], ["Ge", 0.375, 0.875, 0.3087], ["Ge", 0.625, 0.125, 0.3087], ["Ge", 0.875, 0.375, 0.3087], ["Ge", 0.625, 0.625, 0.3087], ["Ge", 0.875, 0.875, 0.3087], ["Ge", 0.0, 0.0, 0.2646], ["Ge", 0.25, 0.25, 0.2646], ["Ge", 0.0, 0.5, 0.2646], ["Ge", 0.25, 0.75, 0.2646], ["Ge", 0.5, 0.0, 0.2646], ["Ge", 0.75, 0.25, 0.2646], ["Ge", 0.5, 0.5, 0.2646], ["Ge", 0.75, 0.75, 0.2646], ["Ge", 0.125, 0.375, 0.2205], ["Ge", 0.375, 0.125, 0.2205], ["Ge", 0.125, 0.875, 0.2205], ["Ge", 0.375, 0.625, 0.2205], ["Ge", 0.625, 0.375, 0.2205], ["Ge", 0.875, 0.125, 0.2205], ["Ge", 0.625, 0.875, 0.2205], ["Ge", 0.875, 0.625, 0.2205], ["Ge", 0.0, 0.25, 0.1764], ["Ge", 0.25, 0.0, 0.1764], ["Ge", 0.0, 0.75, 0.1764], ["Ge", 0.25, 0.5, 0.1764], ["Ge", 0.5, 0.25, 0.1764], ["Ge", 0.75, 0.0, 0.1764], ["Ge", 0.5, 0.75, 0.1764], ["Ge", 0.75, 0.5, 0.1764], ["Ge", 0.125, 0.125, 0.1323], ["Ge", 0.375, 0.375, 0.1323], ["Ge", 0.125, 0.625, 0.1323], ["Ge", 0.375, 0.875, 0.1323], ["Ge", 0.625, 0.125, 0.1323], ["Ge", 0.875, 0.375, 0.1323], ["Ge", 0.625, 0.625, 0.1323], ["Ge", 0.875, 0.875, 0.1323], ["Ge", 0.0029, 0.9993, 0.0872], ["Ge", 0.2474, 0.2516, 0.087], ["Ge", 0.0066, 0.4969, 0.0867], ["Ge", 0.2542, 0.7454, 0.0884], ["Ge", 0.5095, 0.9916, 0.0907], ["Ge", 0.7557, 0.2482, 0.0882], ["Ge", 0.5045, 0.5036, 0.0871], ["Ge", 0.7541, 0.7472, 0.0847], ["Ge", 0.1216, 0.3702, 0.0387], ["Ge", 0.3887, 0.1223, 0.0518], ["Ge", 0.1336, 0.8725, 0.0454], ["Ge", 0.3869, 0.6354, 0.0423], ["Ge", 0.6449, 0.3873, 0.0454], ["Ge", 0.8896, 0.1349, 0.0435], ["Ge", 0.6241, 0.8739, 0.042], ["Ge", 0.8985, 0.6324, 0.0409], ["Ge", 0.9817, 0.2629, 0.9843], ["Ge", 0.2793, 0.9883, 0.0094], ["Ge", 0.0456, 0.7395, 0.993], ["Ge", 0.2651, 0.503, 0.0019], ["Ge", 0.4972, 0.2671, 0.0117], ["Ge", 0.759, 0.0027, 0.0049], ["Ge", 0.4804, 0.7806, 0.9918], ["Ge", 0.7918, 0.4896, 0.999], ["O", 0.5549, 0.7782, 0.5711], ["O", 0.5277, 0.0929, 0.8029], ["O", 0.4542, 0.1883, 0.6531], ["Ga", 0.0057, 0.5804, 0.8522], ["O", 0.6565, 0.5837, 0.5697], ["Ga", 0.5958, 0.8676, 0.7044], ["O", 0.6656, 0.1418, 0.6426], ["O", 0.3767, 0.375, 0.4623], ["O", 0.1647, 0.6423, 0.9775], ["Ga", 0.1866, 0.9158, 0.6339], ["Ga", 0.0784, 0.4347, 0.534], ["O", 0.6972, 0.7329, 0.7164], ["O", 0.0911, 0.2941, 0.9425], ["Ga", 0.3239, 0.0698, 0.5711], ["O", 0.9717, 0.3096, 0.6472], ["Ga", 0.9299, 0.8622, 0.6132], ["O", 0.1151, 0.9323, 0.6871], ["O", 0.803, 0.2864, 0.4894], ["O", 0.293, 0.2218, 0.5556], ["O", 0.5753, 0.5195, 0.4851], ["O", 0.4686, 0.384, 0.6001], ["O", 0.5385, 0.0996, 0.8874], ["O", 0.6154, 0.5944, 0.6498], ["O", 0.9724, 0.7332, 0.8576], ["O", 0.9006, 0.8889, 0.789], ["O", 0.7543, 0.7235, 0.8028], ["O", 0.0566, 0.2741, 0.5399], ["O", 0.3756, 0.3657, 0.9988], ["Ti", 0.8714, 0.3755, 0.6122], ["Ga", 0.2124, 0.6177, 0.9206], ["Ga", 0.3909, 0.8965, 0.7625], ["O", 0.9533, 0.0831, 0.723], ["O", 0.7551, 0.5622, 0.9524], ["Ti", 0.2881, 0.6512, 0.5569], ["O", 0.8501, 0.2252, 0.5789], ["Ga", 0.1733, 0.1433, 0.932], ["Ga", 0.5678, 0.2463, 0.6117], ["O", 0.7222, 0.0017, 0.5609], ["O", 0.6937, 0.0027, 0.7081], ["O", 0.3347, 0.742, 0.7792], ["O", 0.0986, 0.5299, 0.8967], ["O", 0.8949, 0.8517, 0.707], ["Ga", 0.4428, 0.0397, 0.8479], ["O", 0.8755, 0.0035, 0.6353], ["O", 0.7528, 0.4907, 0.7196], ["Ga", 0.2946, 0.1864, 0.6567], ["O", 0.3028, 0.2259, 0.9163], ["O", 0.6897, 0.329, 0.9079], ["O", 0.9104, 0.9288, 0.8839], ["O", 0.6502, 0.5376, 0.8768], ["O", 0.0931, 0.54, 0.8045], ["O", 0.1821, 0.3565, 0.8514], ["Ti", 0.6568, 0.7264, 0.6105], ["O", 0.1972, 0.1778, 0.7021], ["Ti", 0.559, 0.1144, 0.6938], ["Ga", 0.0386, 0.7793, 0.6989], ["O", 0.1875, 0.0889, 0.9841], ["Ti", 0.1264, 0.0584, 0.7256], ["Ga", 0.5072, 0.2533, 0.7857], ["O", 0.6383, 0.1281, 0.4657], ["O", 0.9884, 0.221, 0.8708], ["O", 0.2661, 0.5022, 0.7558], ["O", 0.925, 0.1415, 0.9517], ["Ga", 0.0507, 0.3649, 0.8895], ["O", 0.0814, 0.0924, 0.7851], ["O", 0.8302, 0.9074, 0.4651], ["O", 0.3671, 0.9118, 0.8258], ["O", 0.1934, 0.1923, 0.4663], ["Ga", 0.082, 0.8497, 0.8858], ["O", 0.6996, 0.3656, 0.6186], ["Ga", 0.775, 0.0962, 0.6027], ["Ga", 0.7803, 0.4684, 0.9068], ["O", 0.2533, 0.0602, 0.6237], ["O", 0.6721, 0.74, 0.4912], ["Ti", 0.1473, 0.8542, 0.5388], ["O", 0.1438, 0.5443, 0.6427], ["O", 0.8303, 0.884, 0.98], ["O", 0.9517, 0.6517, 0.735], ["Ga", 0.8541, 0.8313, 0.9285], ["O", 0.2273, 0.4761, 0.5536], ["O", 0.3726, 0.8923, 0.9789], ["Ti", 0.6307, 0.5844, 0.7105], ["O", 0.3256, 0.5746, 0.8399], ["O", 0.8042, 0.7725, 0.6016], ["O", 0.0996, 0.0256, 0.9022], ["Ga", 0.111, 0.5684, 0.7468], ["O", 0.1306, 0.8927, 0.8326], ["Ti", 0.5802, 0.6415, 0.5218], ["Ga", 0.3216, 0.2732, 0.86], ["O", 0.4377, 0.3756, 0.8846], ["O", 0.4192, 0.6287, 0.5285], ["O", 0.5462, 0.2272, 0.7314], ["Ti", 0.2022, 0.013, 0.8138], ["Ga", 0.3452, 0.7421, 0.8406], ["O", 0.5679, 0.1883, 0.5584], ["Ga", 0.3115, 0.3638, 0.583], ["Ga", 0.8386, 0.8285, 0.8412], ["Ga", 0.3869, 0.3516, 0.9393], ["O", 0.2135, 0.0119, 0.534], ["O", 0.9871, 0.0891, 0.5021], ["O", 0.539, 0.5599, 0.7557], ["O", 0.6868, 0.9358, 0.8326], ["Ga", 0.6061, 0.6859, 0.8976], ["O", 0.4048, 0.6242, 0.6936], ["O", 0.6235, 0.2891, 0.8239], ["O", 0.8927, 0.5295, 0.6442], ["O", 0.8788, 0.3788, 0.9728], ["O", 0.5203, 0.7172, 0.9445], ["O", 0.2948, 0.8185, 0.575], ["O", 0.0719, 0.9113, 0.5919], ["Ga", 0.6115, 0.8011, 0.8103], ["O", 0.3115, 0.8209, 0.6523], ["O", 0.0348, 0.8688, 0.502], ["O", 0.5417, 0.839, 0.7607], ["O", 0.3451, 0.6169, 0.6098], ["O", 0.568, 0.8302, 0.6478], ["O", 0.2435, 0.759, 0.5028], ["O", 0.5142, 0.7427, 0.852], ["Ti", 0.6426, 0.172, 0.9227], ["O", 0.4624, 0.9958, 0.5834], ["Ga", 0.1521, 0.1583, 0.5179], ["Ga", 0.8325, 0.7666, 0.7529], ["O", 0.2335, 0.7527, 0.8886], ["Ga", 0.9059, 0.2187, 0.5239], ["O", 0.9897, 0.4638, 0.4894], ["O", 0.4664, 0.9875, 0.7094], ["O", 0.6801, 0.0862, 0.9674], ["Ga", 0.8991, 0.5215, 0.7011], ["O", 0.7643, 0.1171, 0.8846], ["O", 0.5198, 0.2533, 0.9569], ["Ti", 0.6861, 0.1011, 0.8324], ["O", 0.3084, 0.5031, 0.9462], ["O", 0.1452, 0.6045, 0.454], ["O", 0.1697, 0.6873, 0.7102], ["O", 0.7488, 0.7647, 0.893], ["O", 0.298, 0.1169, 0.8452], ["O", 0.0118, 0.782, 0.9397], ["O", 0.2543, 0.9845, 0.7576], ["Ti", 0.5789, 0.0401, 0.5415], ["Ga", 0.3879, 0.6116, 0.7511], ["O", 0.0442, 0.4455, 0.7138], ["O", 0.372, 0.3284, 0.8053], ["O", 0.9082, 0.4558, 0.872], ["Ga", 0.5933, 0.4843, 0.6084], ["Ga", 0.9233, 0.0457, 0.7792], ["Ti", 0.0283, 0.6041, 0.6101], ["Ga", 0.5874, 0.3909, 0.8654], ["Ti", 0.9352, 0.0994, 0.8978], ["Ga", 0.1064, 0.3893, 0.6633], ["O", 0.1061, 0.6806, 0.5675], ["O", 0.0128, 0.7438, 0.6431], ["O", 0.4921, 0.983, 0.4956], ["O", 0.9706, 0.4695, 0.5774], ["Ga", 0.4359, 0.8437, 0.6065], ["O", 0.2391, 0.329, 0.6367], ["Ti", 0.286, 0.6589, 0.6612], ["Ga", 0.8472, 0.9999, 0.6913], ["Ti", 0.2526, 0.4632, 0.8131], ["O", 0.8051, 0.1313, 0.7994]]}, "structure_after_r2scan": {"lattice_angstrom": [[11.361, 0.0, 0.0], [0.0, 11.361, 0.0], [0.0, 0.0, 32.206]], "sites_fractional": [["Ge", 0.9636, 0.976, 0.457], ["Ge", 0.2712, 0.2741, 0.4333], ["Ge", 0.0111, 0.5177, 0.4365], ["Ge", 0.2202, 0.7296, 0.4446], ["Ge", 0.5245, 0.0318, 0.4412], ["Ge", 0.7374, 0.2346, 0.4371], ["Ge", 0.4795, 0.4716, 0.4398], ["Ge", 0.7451, 0.7807, 0.443], ["Ge", 0.1183, 0.3745, 0.3939], ["Ge", 0.3811, 0.1302, 0.3951], ["Ge", 0.1135, 0.8846, 0.4051], ["Ge", 0.377, 0.6304, 0.4014], ["Ge", 0.6242, 0.3738, 0.3959], ["Ge", 0.8807, 0.1158, 0.3997], ["Ge", 0.6176, 0.8831, 0.3956], ["Ge", 0.8657, 0.6365, 0.4005], ["Ge", 0.9959, 0.2436, 0.3527], ["Ge", 0.2475, 0.9988, 0.3557], ["Ge", 0.9998, 0.7547, 0.3552], ["Ge", 0.2512, 0.5041, 0.3538], ["Ge", 0.5038, 0.2507, 0.3505], ["Ge", 0.752, 0.002, 0.3527], ["Ge", 0.4983, 0.75, 0.3534], ["Ge", 0.75, 0.5041, 0.3541], ["Ge", 0.125, 0.125, 0.3087], ["Ge", 0.375, 0.375, 0.3087], ["Ge", 0.125, 0.625, 0.3087], ["Ge", 0.375, 0.875, 0.3087], ["Ge", 0.625, 0.125, 0.3087], ["Ge", 0.875, 0.375, 0.3087], ["Ge", 0.625, 0.625, 0.3087], ["Ge", 0.875, 0.875, 0.3087], ["Ge", 0.0, 0.0, 0.2646], ["Ge", 0.25, 0.25, 0.2646], ["Ge", 0.0, 0.5, 0.2646], ["Ge", 0.25, 0.75, 0.2646], ["Ge", 0.5, 0.0, 0.2646], ["Ge", 0.75, 0.25, 0.2646], ["Ge", 0.5, 0.5, 0.2646], ["Ge", 0.75, 0.75, 0.2646], ["Ge", 0.125, 0.375, 0.2205], ["Ge", 0.375, 0.125, 0.2205], ["Ge", 0.125, 0.875, 0.2205], ["Ge", 0.375, 0.625, 0.2205], ["Ge", 0.625, 0.375, 0.2205], ["Ge", 0.875, 0.125, 0.2205], ["Ge", 0.625, 0.875, 0.2205], ["Ge", 0.875, 0.625, 0.2205], ["Ge", 0.0, 0.25, 0.1764], ["Ge", 0.25, 0.0, 0.1764], ["Ge", 0.0, 0.75, 0.1764], ["Ge", 0.25, 0.5, 0.1764], ["Ge", 0.5, 0.25, 0.1764], ["Ge", 0.75, 0.0, 0.1764], ["Ge", 0.5, 0.75, 0.1764], ["Ge", 0.75, 0.5, 0.1764], ["Ge", 0.125, 0.125, 0.1323], ["Ge", 0.375, 0.375, 0.1323], ["Ge", 0.125, 0.625, 0.1323], ["Ge", 0.375, 0.875, 0.1323], ["Ge", 0.625, 0.125, 0.1323], ["Ge", 0.875, 0.375, 0.1323], ["Ge", 0.625, 0.625, 0.1323], ["Ge", 0.875, 0.875, 0.1323], ["Ge", 0.0009, 0.9997, 0.0865], ["Ge", 0.2432, 0.2523, 0.0865], ["Ge", 0.0046, 0.4972, 0.0863], ["Ge", 0.2509, 0.7461, 0.0878], ["Ge", 0.5022, 0.9946, 0.0894], ["Ge", 0.7543, 0.2479, 0.0882], ["Ge", 0.502, 0.504, 0.0872], ["Ge", 0.7505, 0.748, 0.0852], ["Ge", 0.1113, 0.3653, 0.0372], ["Ge", 0.3735, 0.1168, 0.048], ["Ge", 0.1261, 0.869, 0.0433], ["Ge", 0.379, 0.6302, 0.0414], ["Ge", 0.6362, 0.3809, 0.0451], ["Ge", 0.8783, 0.1274, 0.0416], ["Ge", 0.6139, 0.8678, 0.0419], ["Ge", 0.8883, 0.6281, 0.0403], ["Ge", 0.9632, 0.2556, 0.9834], ["Ge", 0.2688, 0.9784, 0.0037], ["Ge", 0.0306, 0.7338, 0.9914], ["Ge", 0.2563, 0.4945, 0.0025], ["Ge", 0.4874, 0.2626, 0.0115], ["Ge", 0.7466, 0.994, 0.0045], ["Ge", 0.4727, 0.7709, 0.9912], ["Ge", 0.7793, 0.4844, 0.9995], ["O", 0.5351, 0.786, 0.5682], ["O", 0.501, 0.085, 0.8017], ["O", 0.4303, 0.2006, 0.6499], ["Ga", 0.9754, 0.5625, 0.8481], ["O", 0.6369, 0.5889, 0.5684], ["Ga", 0.5566, 0.8762, 0.7029], ["O", 0.643, 0.1471, 0.6381], ["O", 0.3679, 0.3758, 0.4595], ["O", 0.1451, 0.6321, 0.9766], ["Ga", 0.1549, 0.926, 0.6374], ["Ga", 0.056, 0.4425, 0.5314], ["O", 0.6587, 0.7398, 0.7156], ["O", 0.0717, 0.2898, 0.9404], ["Ga", 0.2962, 0.0763, 0.5734], ["O", 0.9452, 0.3108, 0.6425], ["Ga", 0.9061, 0.8657, 0.6121], ["O", 0.0918, 0.9299, 0.6912], ["O", 0.7961, 0.2963, 0.4829], ["O", 0.265, 0.226, 0.5572], ["O", 0.5641, 0.5162, 0.4839], ["O", 0.4443, 0.388, 0.5961], ["O", 0.5174, 0.0961, 0.8858], ["O", 0.5851, 0.5975, 0.6474], ["O", 0.9418, 0.716, 0.8503], ["O", 0.8702, 0.884, 0.7882], ["O", 0.7188, 0.7213, 0.7998], ["O", 0.0377, 0.2824, 0.5315], ["O", 0.3686, 0.3635, 0.9976], ["Ti", 0.845, 0.3794, 0.6081], ["Ga", 0.1861, 0.5985, 0.921], ["Ga", 0.3407, 0.8831, 0.7734], ["O", 0.9303, 0.0784, 0.7234], ["O", 0.7379, 0.5553, 0.9529], ["Ti", 0.2724, 0.6496, 0.5509], ["O", 0.8299, 0.2278, 0.5739], ["Ga", 0.1551, 0.1474, 0.9286], ["Ga", 0.5419, 0.2492, 0.6072], ["O", 0.7014, 0.0027, 0.56], ["O", 0.6678, 0.0042, 0.7051], ["O", 0.2967, 0.7267, 0.7826], ["O", 0.0748, 0.5184, 0.8927], ["O", 0.8645, 0.8501, 0.7054], ["Ga", 0.421, 0.0281, 0.8479], ["O", 0.8544, 0.0081, 0.6343], ["O", 0.7177, 0.4968, 0.716], ["Ga", 0.2724, 0.1906, 0.6593], ["O", 0.2889, 0.2245, 0.9157], ["O", 0.6736, 0.3151, 0.9061], ["O", 0.9014, 0.9189, 0.8816], ["O", 0.6369, 0.5266, 0.8773], ["O", 0.0616, 0.5221, 0.8012], ["O", 0.1568, 0.3375, 0.8491], ["Ti", 0.631, 0.7314, 0.6086], ["O", 0.1797, 0.1703, 0.7054], ["Ti", 0.5388, 0.1216, 0.6892], ["Ga", 0.0088, 0.7766, 0.6989], ["O", 0.1687, 0.0413, 0.9688], ["Ti", 0.1076, 0.0541, 0.7309], ["Ga", 0.4818, 0.2442, 0.7834], ["O", 0.6316, 0.135, 0.4582], ["O", 0.937, 0.2294, 0.8681], ["O", 0.2346, 0.4934, 0.7526], ["O", 0.9138, 0.1324, 0.9477], ["Ga", 0.0256, 0.3557, 0.8873], ["O", 0.0429, 0.0933, 0.7897], ["O", 0.8239, 0.9053, 0.461], ["O", 0.3601, 0.8886, 0.8324], ["O", 0.212, 0.1718, 0.4676], ["Ga", 0.0541, 0.8063, 0.8792], ["O", 0.6738, 0.3685, 0.6132], ["Ga", 0.7566, 0.1009, 0.6001], ["Ga", 0.762, 0.4551, 0.9092], ["O", 0.2259, 0.0663, 0.626], ["O", 0.6623, 0.7375, 0.4878], ["Ti", 0.1265, 0.854, 0.5384], ["O", 0.1144, 0.5455, 0.6393], ["O", 0.8237, 0.8801, 0.9785], ["O", 0.9177, 0.6493, 0.7335], ["Ga", 0.8385, 0.8287, 0.9268], ["O", 0.2051, 0.4791, 0.5519], ["O", 0.3683, 0.8827, 0.9765], ["Ti", 0.5952, 0.5903, 0.708], ["O", 0.2975, 0.5534, 0.8375], ["O", 0.7794, 0.777, 0.6006], ["O", 0.0862, 0.0676, 0.884], ["Ga", 0.0792, 0.5619, 0.7447], ["O", 0.1148, 0.8834, 0.8339], ["Ti", 0.5693, 0.6407, 0.5183], ["Ga", 0.3064, 0.2697, 0.8592], ["O", 0.4228, 0.3717, 0.8832], ["O", 0.4058, 0.6283, 0.5253], ["O", 0.5228, 0.2295, 0.7295], ["Ti", 0.144, 0.033, 0.8299], ["Ga", 0.3256, 0.7193, 0.843], ["O", 0.5373, 0.1814, 0.5554], ["Ga", 0.285, 0.3679, 0.5836], ["Ga", 0.8056, 0.8218, 0.8395], ["Ga", 0.3763, 0.3467, 0.9384], ["O", 0.1913, 0.0128, 0.5358], ["O", 0.975, 0.0947, 0.4967], ["O", 0.5049, 0.5608, 0.7532], ["O", 0.6536, 0.9268, 0.8311], ["Ga", 0.5913, 0.6751, 0.8961], ["O", 0.3723, 0.6282, 0.6918], ["O", 0.5978, 0.2797, 0.8221], ["O", 0.8614, 0.5301, 0.641], ["O", 0.8598, 0.3712, 0.9705], ["O", 0.5085, 0.7068, 0.9432], ["O", 0.2803, 0.8104, 0.5684], ["O", 0.0513, 0.913, 0.5924], ["Ga", 0.5739, 0.7961, 0.8071], ["O", 0.2763, 0.8201, 0.6474], ["O", 0.0239, 0.8774, 0.4997], ["O", 0.4943, 0.8459, 0.7588], ["O", 0.3215, 0.6176, 0.608], ["O", 0.5359, 0.8281, 0.6459], ["O", 0.211, 0.7396, 0.501], ["O", 0.4952, 0.7139, 0.8495], ["Ti", 0.6224, 0.1609, 0.9225], ["O", 0.4311, 0.9945, 0.5839], ["Ga", 0.1333, 0.1579, 0.5148], ["Ga", 0.7989, 0.7652, 0.7508], ["O", 0.2085, 0.7291, 0.887], ["Ga", 0.8876, 0.2199, 0.5189], ["O", 0.9767, 0.5025, 0.489], ["O", 0.4431, 0.0011, 0.6986], ["O", 0.6657, 0.0735, 0.966], ["Ga", 0.8654, 0.5228, 0.6981], ["O", 0.7397, 0.0998, 0.8827], ["O", 0.5064, 0.2452, 0.9563], ["Ti", 0.6552, 0.0936, 0.831], ["O", 0.2887, 0.4921, 0.9454], ["O", 0.1468, 0.5948, 0.4383], ["O", 0.1381, 0.6823, 0.7094], ["O", 0.7297, 0.7634, 0.8916], ["O", 0.2855, 0.1135, 0.8424], ["O", 0.9933, 0.767, 0.936], ["O", 0.2233, 0.9876, 0.7652], ["Ti", 0.5526, 0.0297, 0.543], ["Ga", 0.3521, 0.6068, 0.7487], ["O", 0.0098, 0.4453, 0.7103], ["O", 0.3474, 0.3218, 0.8029], ["O", 0.8804, 0.4478, 0.8708], ["Ga", 0.5672, 0.4887, 0.6058], ["Ga", 0.8906, 0.0413, 0.7779], ["Ti", 0.998, 0.6091, 0.6074], ["Ga", 0.5732, 0.3823, 0.864], ["Ti", 0.9064, 0.099, 0.8937], ["Ga", 0.0761, 0.3923, 0.6605], ["O", 0.0756, 0.6865, 0.567], ["O", 0.9848, 0.7457, 0.6426], ["O", 0.4904, 0.9842, 0.4926], ["O", 0.9449, 0.4725, 0.5742], ["Ga", 0.4079, 0.8416, 0.6049], ["O", 0.2132, 0.3314, 0.6378], ["Ti", 0.2553, 0.6581, 0.6571], ["Ga", 0.8228, 0.0007, 0.6904], ["Ti", 0.2241, 0.4459, 0.8097], ["O", 0.7694, 0.1246, 0.7965]]}, "definitions": "The barrier for holes is the channel's valence edge less the insulator's, and that for electrons is the insulator's conduction edge less the channel's. By our own rule, the glass's valence edge passes over one filled level for every 20 anions, which in oxides usually puts it 0.2 to 0.7 eV under the highest, and with nitrogen can put it further. Its conduction edge passes over up to as many empty levels that are spread over fewer than ten atoms.", "run_times": ["r²SCAN and HSE06 on the channel's crystal in our DFT code (8 atoms): 44 s on 16 vCPUs (Intel Xeon).", "melt, quench and vibrations of the glass with PET-MAD, 6 runs (114 atoms): 1,312 to 3,942 s each on 4 vCPUs (AMD EPYC, Intel Xeon).", "r²SCAN relaxation of the glass in our DFT code, 6 runs (114 atoms): 257 to 960 s each on 16 vCPUs (AMD EPYC, Intel Xeon).", "levels of the glass in our DFT code, once with HSE06 and twice with dielectric-dependent PBE0, 6 runs (114 atoms): 387 to 901 s each on 16 vCPUs (AMD EPYC, Intel Xeon).", "melt and quench of the insulator on the channel with PET-MAD, 10 runs (247 atoms): 592 to 2,670 s each on 16 vCPUs (AMD EPYC, Intel Xeon).", "r²SCAN relaxation of the stack in our DFT code, 10 runs (247 atoms): 220 to 1,071 s each on 16 vCPUs (AMD EPYC, Intel Xeon)."]}